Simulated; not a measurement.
{"formula": "Fe2PuI8", "space_group": "C2/m", "property": "altermagnetism and spin splitting", "method": {"name": "r²SCAN+U+rVV10 (U = 2.5 eV on Fe)", "program": "dft", "known_error": "Its classing of a given order agreed with a second analysis for all 137 antiferromagnets in our tests, so it is as sure as the calculated order and structure."}, "notes": ["In the calculated order, spins are opposed in all of the Fe–Pu pairs at 3.62 Å and in none at 5.03 Å. The real crystal's pattern can be another.", "The values leave out spin–orbit coupling.", "The remaining notes are on the crystal's structure and ground state.", "A partly filled 5f shell has several states in r²SCAN, and a calculation can end in one that is up to 0.1 eV per atom above the lowest, with another gap and another ranking of the magnetic orders.", "The moments on plutonium are the spins alone, without the orbital moment, which opposes the spin and is usually as large or larger. The real moments on plutonium, and their order, may be quite different, or they may vanish. With five 5f electrons plutonium's real moment is about 1 μB at most, and with six it is zero, so a larger spin here doesn't mean a larger real moment.", "r²SCAN puts the filled 5f levels of plutonium too high and the empty ones too low, so the real gap may be much wider than r²SCAN's, as it was by 1.5 to 2 eV in our tests of three dioxides.", "r²SCAN+U+rVV10 can choose the wrong magnetic order, or give one to a crystal that really has none."], "caution": "The crystal's structure or ground state is in some doubt; see the notes after the results.", "values": {"is_altermagnet": false, "largest_spin_moment_within_a_sphere_μB": 4.5}, "structure": {"cell": {"a": 14.76, "b": 8.581, "c": 6.911, "beta": 90.03}, "sites": [["Fe", "4i", 0.1724, 0, 0.6274], ["Pu", "2a", 0, 0, 0], ["I", "4i", 0.173, 0, 0.2393], ["I", "4i", 0.3368, 0, 0.7361], ["I", "8j", 0.0806, 0.2499, 0.7495]], "relaxed_in": "r²SCAN+U+rVV10 (U = 2.5 eV on Fe)", "starting_structure": "a calculated one from the Alexandria database"}, "ground_state": {"method": "r²SCAN+U+rVV10", "program": "dft", "energy_above_hull_meV_per_atom": 68, "magnetic_order": "antiferromagnetic"}, "notes_on_the_results": {"notes": ["It isn't an altermagnet, since a translation takes one spin's atoms to the other's, which makes the two spins' bands the same at every k-point. None of the orders that were searched is one.", "The remaining notes are on the crystal's structure and ground state.", "The crystal's relaxation moved far from the starting structure.", "The ground state's band edges weren't searched for again with spin–orbit coupling, so its gap with that may be too wide."]}}